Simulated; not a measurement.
{"formula": "CdIn4P4S", "space_group": "R3m", "property": "infrared spectrum", "method": {"name": "r²SCAN+rVV10, from the harmonic vibrations at Γ and the Born charges, with the response to a field in r²SCAN", "program": "dft", "known_error": "In our tests of r²SCAN on 200 measured infrared and Raman lines of 41 crystals, half of the frequencies were within 1.6% and nine in ten within 7%, soft ones worst, but no intensity was compared with a measurement."}, "notes": ["By symmetry, the optical modes are 9A1 + 9E, seen in both Raman and infrared spectra."], "caution": "Some of these results are doubtful; see the notes after them.", "structure": {"cell": {"a": 4.156, "c": 51.002}, "sites": [["Cd", "3a", 0, 0, 0], ["In", "3a", 0, 0, 0.1988], ["In", "3a", 0, 0, 0.3988], ["In", "3a", 0, 0, 0.5985], ["In", "3a", 0, 0, 0.7988], ["P", "3a", 0, 0, 0.0491], ["P", "3a", 0, 0, 0.2492], ["P", "3a", 0, 0, 0.4491], ["P", "3a", 0, 0, 0.8491], ["S", "3a", 0, 0, 0.6475]], "relaxed_in": "r²SCAN+rVV10", "starting_structure": "a calculated one, made by putting other elements into a structure from the Materials Project or the Crystallography Open Database and relaxing it with the learned potential PET-OMat"}, "values": {"infrared_active_lines": 18, "strongest_line_cm-1": 305, "its_intensity_km_per_mol": 1295, "total_intensity_km_per_mol": 3770, "highest_polar_longitudinal_frequency_cm-1": 345, "lines": [{"frequency_cm-1": 36, "symmetry": "E (⊥ c)", "relative_intensity": 0, "raman_active": true, "kinetic_energy": "In 52%, Cd 30%"}, {"frequency_cm-1": 213, "symmetry": "E (⊥ c)", "relative_intensity": 34, "raman_active": true, "kinetic_energy": "S 83%, Cd 17%"}, {"frequency_cm-1": 287, "symmetry": "A1 (∥ c)", "relative_intensity": 100, "raman_active": true, "kinetic_energy": "P 52%, S 26%, In 19%"}, {"frequency_cm-1": 305, "symmetry": "E (⊥ c)", "relative_intensity": 100, "raman_active": true, "kinetic_energy": "P 79%, In 20%"}, {"frequency_cm-1": 309, "symmetry": "E (⊥ c)", "relative_intensity": 38, "raman_active": true, "kinetic_energy": "P 80%, In 20%"}, {"frequency_cm-1": 312, "symmetry": "E (⊥ c)", "relative_intensity": 3, "raman_active": true, "kinetic_energy": "P 82%, In 18%"}, {"frequency_cm-1": 315, "symmetry": "E (⊥ c)", "relative_intensity": 17, "raman_active": true, "kinetic_energy": "P 82%, In 18%"}, {"frequency_cm-1": 335, "symmetry": "A1 (∥ c)", "relative_intensity": 0, "raman_active": true, "kinetic_energy": "P 47%, S 38%"}], "all_absorbing_lines_cm-1": [36, 37, 47, 52, 92, 95, 149, 154, 213, 287, 305, 309, 312, 315, 327, 329, 332, 335], "their_relative_intensities": [0, 0, 0, 0, 0, 0, 0, 0, 34, 100, 100, 38, 3, 17, 0, 0, 0, 0]}, "ground_state": {"method": "r²SCAN+rVV10", "program": "dft", "energy_above_hull_meV_per_atom": 9, "magnetic_order": "none"}, "notes_on_the_results": {"notes": ["The second strongest line, at 287 cm⁻¹, is 100% as strong as the strongest, so a small error could make them change places.", "The Born charges, as means over directions and each element's atoms, are 2.23 for Cd, 2.56 for In, −2.46 for P and −2.64 for S.", "The lines are at their harmonic, transverse frequencies. Stability away from Γ wasn't calculated. Only some are described one by one, mostly the strongest. Intensities are areas, averaged over directions and for a mole of the formula as it's written. A relative one has the largest as 100. Brackets give the direction of the field that is absorbed. Only the main shares of the kinetic energy are given.", "The remaining notes are on the crystal's structure and ground state.", "At its size, the gap in r²SCAN+rVV10 is typically 20 to 40% too narrow, by our tests, and can be under half the real one."]}, "run_times": {"this_property": ["r²SCAN+rVV10 finite-difference Γ-point phonons with their ground state (10 atoms, 121 k-points): 4.6 min on 16 vCPUs (AMD EPYC).", "r²SCAN DFPT permittivity and Born charges with their ground state (10 atoms, 121 k-points, 1,568-point k-mesh for the field's response in a reduced basis): 16 min on 16 vCPUs (Intel Xeon).", "Together these used 5.5 vCPU-hours."]}}